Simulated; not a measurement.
{"formula": "CsBiSnBr6", "space_group": "P312", "property": "Mössbauer parameters", "of": {"nucleus": "119Sn"}, "method": {"name": "r²SCAN+rVV10", "program": "dft", "known_error": "In our tests its isomer shifts missed 27 measured ones by 0.12 mm/s on average, and its splittings were typically a quarter off, and too large for tin(II)."}, "notes": ["The parameters are for atoms at rest. Velocities are for the γ ray of 23.87 keV. The splitting has the sign of eQVzz, for the excited level's tabulated quadrupole moment Q of −132 mb (Stone, IAEA, INDC(NDS)-0833, 2021).", "The isomer shift is against CaSnO₃ or SnO₂, from the density at the nucleus by a straight line that is fitted to the measured shifts of 27 sites. How well it ranks similar crystals hasn't been tested.", "Spin–orbit coupling is left out, which can move the gradients at and beside Bi and Sn. In our tests it moved some heavy elements' by next to nothing, and Bi's in Bi₂Se₃ by over half.", "The remaining notes are on the crystal's structure and ground state.", "Without spin–orbit coupling, the gap in r²SCAN+rVV10 of a compound of Pb, Bi or Po can be far wider than the real one, as it is in PbTe and Bi₂Te₃.", "With spin–orbit coupling a gap in r²SCAN+rVV10 is usually too narrow, so it needn't be nearer the real one than the gap without."], "values": {"sites": {"Sn": {"isomer_shift_mm_per_s": 4.28, "quadrupole_splitting_mm_per_s": 0.01, "Vzz_1e21_V_per_m2": -0.111, "asymmetry": 0, "Vzz_axis": "along c"}}}, "structure": {"cell": {"a": 7.597, "c": 7.475}, "sites": [["Cs", "1a", 0, 0, 0], ["Bi", "1d", "1/3", "2/3", 0.5], ["Sn", "1f", "2/3", "1/3", 0.5], ["Br", "6l", 0.0106, 0.3907, 0.2685]], "relaxed_in": "r²SCAN+rVV10", "starting_structure": "a calculated one from the Alexandria database"}, "ground_state": {"method": "r²SCAN+rVV10", "program": "dft", "energy_above_hull_meV_per_atom": 58, "magnetic_order": "none"}, "notes_on_the_results": {"notes": ["By Löwdin's projections, Sn's valence shell holds 1.98 s and 1.42 p electrons, of which the p orbital along the axis of Vzz holds 0.47 electrons, and the two across it 0.48 each on average. These counts move charge from anions to cations, so they compare only between sites with like neighbours, and to about 0.03 electron. In our tests an imbalance of under 0.2 electron followed the gradient poorly. In a few test crystals an s electron was worth about +3.6 mm/s of shift, and a p electron −0.4."]}, "run_times": {"this_property": ["r²SCAN+rVV10 single point with electric field gradients (9 atoms, 5×5×5 k-mesh): 35 s on 4 vCPUs (Intel Xeon).", "r²SCAN+rVV10 single point (9 atoms, 5×5×5 k-mesh): 31 s on 4 vCPUs (Intel Xeon).", "Together these used 4.4 vCPU-minutes."]}}